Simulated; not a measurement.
{"formula": "CaZn3In", "space_group": "Cmme", "property": "electric field gradients and quadrupole couplings", "method": {"name": "r²SCAN", "program": "dft", "known_error": "In our tests on 74 crystals, 83 quadrupole couplings of various elements lay typically 10% from the measured ones, and within 25% four times in five, though small ones can be far off."}, "notes": ["The gradients are for atoms at rest. Vzz is the tensor's principal value of largest size. A coupling is the size of eQVzz/h, for the isotope's tabulated quadrupole moment Q (Stone, IAEA, INDC(NDS)-0833, 2021). A site's number counts its element's sites in the structure's order.", "Spin–orbit coupling is left out, which can move the gradients at and beside In. In our tests it moved some heavy elements' by next to nothing, and Bi's in Bi₂Se₃ by over half."], "caution": "Some of these results are doubtful; see the notes after them.", "structure": {"cell": {"a": 6.076, "b": 11.122, "c": 6.034}, "sites": [["Ca", "4g", 0, 0.25, 0.2552], ["Zn", "4a", 0.25, 0, 0], ["Zn", "8m", 0, 0.1404, 0.7774], ["In", "4b", 0.25, 0, 0.5]], "relaxed_in": "r²SCAN", "starting_structure": "a calculated one from the Alexandria database"}, "values": {"sites": {"Ca": {"Vzz_1e21_V_per_m2": 1.06, "asymmetry": 0.18, "isotope": "43Ca", "quadrupole_coupling_size_MHz": 1.05, "highest_NQR_line_MHz": 0.224}, "Zn1": {"Vzz_1e21_V_per_m2": -1.16, "asymmetry": 0.98, "isotope": "67Zn", "quadrupole_coupling_size_MHz": 3.42, "highest_NQR_line_MHz": 0.909}, "Zn2": {"Vzz_1e21_V_per_m2": -1.61, "asymmetry": 0.18, "isotope": "67Zn", "quadrupole_coupling_size_MHz": 4.74, "highest_NQR_line_MHz": 1.41}, "In": {"Vzz_1e21_V_per_m2": -5.4, "asymmetry": 0.43, "Vzz_axis": "along b", "isotope": "115In", "quadrupole_coupling_size_MHz": 101, "highest_NQR_line_MHz": 16.5}}}, "ground_state": {"method": "r²SCAN", "program": "dft", "energy_above_hull_meV_per_atom": 56, "magnetic_order": "none"}, "notes_on_the_results": {"notes": ["By Löwdin's projections, In's p orbital along the axis of Vzz holds 1.14 electrons, and the two across it 0.95 each on average. These counts move charge from anions to cations, so they compare only between sites with like neighbours, and to about 0.03 electron. In our tests an imbalance of under 0.2 electron followed the gradient poorly.", "At Ca, Zn1 and Zn2, a coarser mesh of k-points may change the gradient by up to a quarter, or by 0.04 × 10²¹ V/m² where it is small.", "Where the asymmetry is near 1, Vzz's sign and axis say little."]}, "run_times": {"this_property": ["r²SCAN single point with electric field gradients, 2 runs (10 atoms): 15 s (972 k-points) and 27 s (2,000 k-points) on 16 vCPUs (AMD EPYC).", "r²SCAN single point (10 atoms, 448 k-points): 38 s on 4 vCPUs (AMD EPYC).", "Together these used 14 vCPU-minutes."]}}